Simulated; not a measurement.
{"formula": "BaDyFe4O7", "space_group": "P1", "property": "effective masses", "method": {"name": "r²SCAN+U without spin–orbit coupling or phonons, as the bare bands' conductivity masses, averaged over each edge's carriers at 300 K", "program": "Our DFT code and BoltzTraP2 26.3.1"}, "notes": ["A carrier's mass is the harmonic mean over directions.", "The distance to the next band is the least at one k-point, among the states within 0.1 eV of the edge.", "A density-of-states mass is that of one band with both spins which would hold as many carriers.", "Real 4f levels, which are left out, can lie within the gap, and then take the place of a band edge.", "The moments are held in their order, which a real crystal may have lost at 300 K. Another order, even of nearly the same energy, can halve or double a heavy mass.", "These masses can depend strongly on the U, and with the same U two codes differed by a quarter in one of our tests. Real carriers in such a crystal may hop as small polarons, which are left out.", "Coordinates of k are in the reciprocal axes of the conventional cell.", "The remaining notes are on the crystal's structure and ground state.", "Dy is calculated as trivalent, with its 4f electrons held in the core, so their moment and levels are left out. Its PAW file is pslibrary's, regenerated with an added f projector that was set by agreement with VASP.", "In our tests on oxides, the gap in r²SCAN with a U missed measured ones by 0.5 eV on average, and was about as often too wide as too narrow.", "r²SCAN+U can choose the wrong magnetic order, or give one to a crystal that really has none.", "With a U, an order of the d orbitals can distort a crystal far more than it really does."], "caution": "Some of these results are doubtful; see the notes after them.", "values": {"electron_mass_mₑ": 7.7, "electron_masses_by_direction_mₑ": {"at 11° from [111]": 5.0, "at 11° from [01−1]": 8.7, "at 9° from [1−1−1]": 13}, "electron_density_of_states_mass_mₑ": 6.7, "effective_density_of_conduction_states_at_300_K_per_cm3": 4.4e+20, "conduction_bottom_at": "near k = (−0.35, 0.13, 0.2)", "distance_to_the_next_conduction_band_of_its_spin_eV": 0.08, "distance_to_the_conduction_bottom_of_the_other_spin_eV": 0.42, "hole_mass_mₑ": 4.0, "hole_masses_by_direction_mₑ": {"at 7° from [111]": 3.0, "at 12° from [1−11]": 3.5, "at 12° from [1−1−1]": 7.3}, "hole_density_of_states_mass_mₑ": 2.3, "effective_density_of_valence_states_at_300_K_per_cm3": 8.6e+19, "valence_top_at": "zone-boundary point k = (0, 0, 0.5)", "distance_to_the_next_valence_band_of_its_spin_eV": 0.25, "distance_to_the_valence_top_of_the_other_spin_eV": 0.22}, "structure": {"cell": {"a": 6.166, "b": 6.319, "c": 6.326, "alpha": 118.41, "beta": 118.28, "gamma": 91.64}, "sites": [["Ba", "1a", 0, 0, 0], ["Dy", "1a", 0.2619, 0.759, 0.4994], ["Fe", "1a", 0.1282, 0.3603, 0.7472], ["Fe", "1a", 0.6144, 0.8694, 0.2494], ["Fe", "1a", 0.6202, 0.3909, 0.7], ["Fe", "1a", 0.6507, 0.3621, 0.2404], ["O", "1a", 0.0023, 0.0027, 0.5671], ["O", "1a", 0.0175, 0.5271, 0.0004], ["O", "1a", 0.0407, 0.4389, 0.4701], ["O", "1a", 0.4431, 0.0303, 0.4478], ["O", "1a", 0.5023, 0.4904, 0.981], ["O", "1a", 0.5359, 0.9899, 0.9817], ["O", "1a", 0.5822, 0.5855, 0.53]], "relaxed_in": "r²SCAN+U (U = 2.5 eV on Fe)", "starting_structure": "a calculated one from the Materials Project"}, "ground_state": {"method": "r²SCAN+U", "program": "our DFT code", "energy_above_hull_meV_per_atom": 50, "magnetic_order_without_4f_moments": "ferrimagnetic", "kind_of_order_is_decided_in_this_method": false}, "notes_on_the_results": {"notes": ["HSE06 puts the conduction bottom at Γ, so the electrons' masses may differ from these.", "The remaining notes are on the crystal's structure and ground state.", "The crystal's relaxation began in space group I-4 with 13 atoms in the primitive cell, and didn't keep that symmetry.", "Another structure of this formula, one from the Materials Project in space group P2_1, lies 5 meV per atom below the crystal.", "The lowest calculated mixture of competing phases rests on the fitted energy of Fe, with which that metal's compounds are usually off by 0.1 eV for each of its atoms, and seldom by over 0.3. Alloys and other metal-rich compounds of Fe are left out in r²SCAN+U, and one of them might lower the mixture.", "The magnetic order is undecided, since the lowest states are too close to rank with confidence."], "on_the_method": {"known_error": "We have no test on magnets or on bands as narrow as its electrons' and holes', whose masses depend strongly on the functional and the U, and whose real carriers often hop as small polarons."}}, "run_times": {"this_property": ["Our DFT code, r²SCAN+U single point with band energies, 5 runs (13 atoms, 6×6×6 k-mesh, spin-polarised): from 33 s (bands at 1 k-point) to 85 s (bands at 320 k-points) on 16 vCPUs (AMD EPYC), summing to 5.4 min.", "BoltzTraP2, band interpolation and Boltzmann transport (13 atoms, 8 bands, 432 irreducible k-points): 8 s on 4 vCPUs (AMD EPYC).", "Together these used 87 vCPU-minutes."]}}